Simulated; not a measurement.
{"formula": "TiMn2Ga5", "space_group": "I4/mmm", "property": "magnetic moments under pressure", "method": {"name": "r²SCAN, from cells of slightly less and more volume with the shape and atoms relaxed, at 0 K", "program": "dft", "known_error": "In our tests of r²SCAN on three strongly magnetic metals, the net moment's fall with pressure was within 12% of the measured one in two of them, but three times too small in YFe₂, and in 29 crystals whose d ln m/d ln V was 1 or more, another meta-GGA found no magnetic order in half, and typically differed by a factor of two in the rest."}, "notes": ["The remaining notes are on the crystal's structure and ground state.", "r²SCAN can give a metal moments that are too large, or that the real one lacks, and can choose the wrong order."], "values": {"log_moment_slope_with_log_volume": 1.46, "hydrostatic_bulk_modulus_GPa": 98.2}, "structure": {"cell": {"a": 3.869, "c": 15.512}, "sites": [["Ti", "2a", 0, 0, 0], ["Mn", "4e", 0, 0, 0.2428], ["Ga", "2b", 0, 0, 0.5], ["Ga", "8g", 0, 0.5, 0.1333]], "relaxed_in": "r²SCAN", "starting_structure": "a calculated one from the Alexandria database"}, "ground_state": {"method": "r²SCAN", "program": "dft", "energy_above_hull_meV_per_atom": 10, "magnetic_order": "ferromagnetic"}, "notes_on_the_results": {"notes": ["With 2% less and more volume (steps of 0.02 in ln V), and the shape and atoms relaxed, in the same magnetic order, the pressure changes by +2.09 and −1.84 GPa, which is a bulk modulus of 98.2 GPa. Each 1% of volume changes a by 0.34% and c by 0.33%.", "The integral of the spin density's size, which is 0.91 μB per atom, changes by −2.80% when squeezed and by +3.04% when stretched, so d ln m/d ln V is 1.46. The net moment changes by −0.124 and +0.139 μB per formula unit."]}, "run_times": {"this_property": ["r²SCAN relaxation in a fixed cell, 5 runs (8 atoms, 800 k-points, spin-polarised): from 12 s (1 step) to 18 s (3 steps) on 16 vCPUs (AMD EPYC), summing to 75 s."]}}